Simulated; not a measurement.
{"formula": "Am4Zr3TiO14", "space_group": "R-3m", "property": "refractive index and optical absorption", "method": {"name": "r²SCAN by independent particles, moved to HSE06's gap, without excitons, local fields, phonons or spin–orbit coupling", "program": "dft", "known_error": "We have no test on magnets, and in our tests on 54 other crystals with direct gaps over 1.2 eV, it missed the refractive index measured below the gap by 3% on average."}, "notes": ["Spin–orbit coupling, which is left out, splits a partly filled f shell, and may change the gap and this spectrum markedly.", "The onsets share the error of HSE06's gap. We have no test on such magnets, and in our tests on four magnetic dioxides of actinides HSE06 missed the measured gap by 0.3 eV on average.", "The remaining notes are on the crystal's structure and ground state.", "Nearly all the compounds of Am from which the hull is built are copies of like elements' compounds, so a missing competing phase is likelier than usual.", "A partly filled 5f shell has several states in r²SCAN, and a calculation can end in one that is up to 0.1 eV per atom above the lowest, with another gap and another ranking of the magnetic orders. In our tests against measurement, r²SCAN bound trivalent americium too weakly, by about 0.8 eV for each Am atom, and tetravalent by 0.4. So it can make americium divalent where it really isn't.", "The ground state's moments on americium are the spins alone, without the orbital moments that spin–orbit coupling brings. In trivalent americium, the usual kind, the orbital moment cancels the spin, so americium may really have no moment.", "r²SCAN puts the filled 5f levels of americium too high and the empty ones too low, so the real gap may be much wider than r²SCAN's, as it was by 1.5 to 2 eV in our tests of three dioxides.", "r²SCAN can choose the wrong magnetic order, or give one to a crystal that really has none."], "caution": "Some of these results are doubtful; see the notes after them.", "values": {"refractive_index_at_long_wavelengths": 2.14, "electronic_permittivity": 4.58, "refractive_index_at_589_nm": 2.22, "refractive_index_at_589_nm_by_polarisation": {"across c": 2.21, "along c": 2.22}, "birefringence_at_long_wavelengths": 0.01, "birefringence_at_589_nm": 0.006, "abbe_number": 16, "onset_of_direct_absorption_at_1_per_μm_eV": 3.1, "onset_above_band_gap_eV": 0.15, "onset_of_direct_absorption_at_10_per_μm_eV": 3.24, "direct_absorption_at_589_nm_per_μm": 0, "efficiency_of_an_ideal_solar_cell_0.5_μm_thick_by_direct_absorption_percent": 3.6}, "structure": {"cell": {"a": 7.466, "c": 18.317}, "sites": [["Am", "3a", 0, 0, 0], ["Am", "9d", 0.5, 0, 0.5], ["Zr", "9e", 0.5, 0, 0], ["Ti", "3b", 0, 0, 0.5], ["O", "6c", 0, 0, 0.1255], ["O", "18h", 0.1316, 0.8684, 0.4448], ["O", "18h", 0.141, 0.859, 0.6982]], "relaxed_in": "r²SCAN", "starting_structure": "a guess, made by putting other elements into another crystal's structure, with its cell estimated from like compounds, by learned potentials and a fit to DFT's volumes"}, "ground_state": {"method": "r²SCAN", "program": "dft", "energy_above_hull_meV_per_atom": 5, "magnetic_order": "ferromagnetic"}, "notes_on_the_results": {"notes": ["Every transition is moved up by 2.46 eV, which makes the least direct gap 2.96 eV, as in HSE06. That is also its band gap, to within 0.02 eV.", "The transition across r²SCAN's least direct gap, at Γ, is forbidden or nearly so: its Kane energy 2|p|²/m is under 0.01 eV. No transition at that point up to 3.0 eV higher has a mean Kane energy of 1 eV.", "The polarisations' onsets lie close together: their spread, from where one reaches 1 per μm to where all do, is 0.05 eV.", "Up to 10 eV, the mean ε₂, smoothed by 0.1 eV, has 5 peaks, of which the lowest in energy and the most prominent are 2.7 at 3.3 eV, 2.0 at 3.8 eV, 0.96 at 4.3 eV and 3.8 at 7.3 eV.", "Sunlight (AM1.5G) offers 2.2 mA/cm² above the band gap of 2.95 eV, of which a film 500 nm thick on a mirror, with no reflection at its front, absorbs 1.5. With only the radiative loss of a perfect absorber with that gap, a film's efficiency would be 3.6%. That is as uncertain as the absorption near the edge.", "The shift exceeds the gap that it corrects, so the strength of the absorption near the edge is uncertain. Where that absorption is strong, the index is uncertain too, even at long wavelengths. In a magnet one shift for all transitions is crude, and those within an ion's own shell, which colour many such crystals, are missing. With Am, spin–orbit coupling could lower the edge by anything from almost nothing to about 1.2 eV, and no value from this spectrum is corrected for that. If p, d or f levels of Am form a band edge, spin–orbit coupling mixes them, which can brighten a weak or forbidden transition, though not one that parity forbids. r²SCAN misplaces the f levels of Am, so the transitions from or to them are unreliable."]}, "run_times": {"this_property": ["HSE06 single point with band energies, 2 runs (22 atoms, 3×3×3 k-mesh, bands at 3 k-points, spin-polarised): 6.1 to 6.4 min each on 16 vCPUs (Intel Xeon).", "PBEsol+U single point, 2 runs (22 atoms, 2×2×2 k-mesh, spin-polarised): 23 to 27 s each on 4 vCPUs (Intel Xeon).", "PBEsol+U search for the lowest filling of the orbitals (22 atoms, 2×2×2 k-mesh, spin-polarised, light settings): 35 s on 4 vCPUs (Intel Xeon).", "r²SCAN single point with independent-particle optics, 2 runs (22 atoms, 128 k-points, spin-polarised): 61 s (1 k-point for the optics, 94 empty bands) and 14 min (133 empty bands, k·p interpolation between the k-points) on 16 vCPUs (Intel Xeon).", "Together these used 7.4 vCPU-hours."]}}